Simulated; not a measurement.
{"formula": "Ba3CrO5", "space_group": "I4/mcm", "property": "band gap", "method": {"name": "HSE06, without phonons or spin–orbit coupling", "program": "dft", "known_error": "In our tests on 44 magnetic insulators of 3d metals, HSE06 missed the measured gap, mostly an edge of absorption, by 0.7 eV on average, and was usually too wide."}, "notes": ["HSE06's band edges were sought on its k-mesh, at points where the ground state's bands lie at or near their edges, and where its own levels pointed to a narrower gap. So a place that symmetry doesn't fix is usually taken from those bands, and is only rough.", "Excitations within a partly filled d shell can absorb light far below this gap.", "Coordinates of k are in the reciprocal axes of the conventional cell.", "The remaining notes are on the crystal's structure and ground state.", "r²SCAN+U can choose the wrong magnetic order, or give one to a crystal that really has none."], "values": {"band_gap_eV": 3.21, "gap_type": "indirect", "valence_top_at": "near k = (0.67, 0, 0)", "conduction_bottom_at": "zone-boundary point k = (0, 0, 1)", "least_direct_gap_eV": 3.25, "least_direct_gap_at": "zone-boundary point k = (0, 0, 1)", "sizes_of_the_largest_moments_within_atomic_spheres_μB": {"Cr": 1.51}}, "structure": {"cell": {"a": 7.285, "c": 11.722}, "sites": [["Ba", "4a", 0, 0, 0.25], ["Ba", "8h", 0.1799, 0.6799, 0], ["Cr", "4b", 0, 0.5, 0.25], ["O", "4c", 0, 0, 0], ["O", "16l", 0.1358, 0.6358, 0.3424]], "relaxed_in": "r²SCAN+U (U = 1 eV on Cr)", "starting_structure": "a calculated one from the Materials Project"}, "ground_state": {"method": "r²SCAN+U", "program": "dft", "energy_above_hull_meV_per_atom": 0, "band_gap_eV": 1.78, "magnetic_order": "antiferromagnetic"}, "notes_on_the_results": {"notes": ["At their nearest, the two edges' k-points lie 0.29 Å⁻¹ apart."]}, "run_times": {"this_property": ["HSE06 single point with band energies (18 atoms, 3×3×3 k-mesh, bands at 2 k-points, spin-polarised): 83 s on 16 vCPUs (AMD EPYC)."]}}